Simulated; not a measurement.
{"formula": "C12H32Er2O22", "space_group": "P-1", "property": "relaxed structure and formation energy", "method": {"name": "r²SCAN+rVV10", "program": "our DFT code", "known_error": "On molecular and organic crystals with hydrogen in our tests, none with a Hubbard U, it put 14 formation energies 0.1 eV per atom below their measured enthalpies, and made volumes 5% too small, on average. Its competing phases and elements may have used any of our builds. Put on one zero, their energies agreed within 0.13 meV per atom in nine of ten, but about one magnetic run in fifty ended in another state."}, "notes": ["The hull is built from a list of measured and predicted phases of these elements, in the same method. Most of those were relaxed by a learned potential and then loosely by DFT, which in a few left the potential's cell as it was.", "The formation energy leaves out zero-point energy, which matters with so much hydrogen.", "An organic compound can lie far above the hull and still keep, since its bonds change only over high barriers.", "The groups are judged by their atoms' distances, and leave out bonds to metals.", "A label such as H1 counts that element's sites, in the structure's order.", "Our list of phases has no other structure of this formula, so none was compared.", "Er is calculated as trivalent, with its 4f electrons held in the core, so their moment and levels are left out. Its PAW file is pslibrary's, regenerated with an added f projector that was set by agreement with VASP.", "Holding 4f in the core leaves false steps in formation energy from one lanthanide to the next. In our tests against measurement, and relative to La₂O₃, the sesquioxides in plain r²SCAN are bound too weakly by 0.4 eV for each Pr, 0.25 for Nd and 0.1 for Sm, and too strongly by up to 0.1 for Tb to Er and 0.2 for Tm. Gd's and Lu's, with 4f in the valence, are 0.15 and 0.2 too weak on that scale. The steps are smaller in alloys. The energy above the hull mostly cancels these steps. A frozen 4f shell overstates the lanthanides' contraction. In our r²SCAN tests against measured cells, insulators' volumes were typically 2% too large with Pr or Nd and 1 to 2% too small with Dy to Tm, against 0.5% too large with Y, La or Lu.", "The gap in r²SCAN+rVV10 is usually too narrow, but the 4f levels that are left out, above all Pr's and Tb's, can really lie inside a wide gap, and make the real one narrower still."], "structure": {"cell": {"a": 6.387, "b": 9.5, "c": 10.3, "alpha": 78.86, "beta": 89.77, "gamma": 69.86}, "sites": [["Er", "2i", 0.1178, 0.3739, 0.1795], ["H", "2i", -0.0248, 0.1638, 0.3734], ["H", "2i", 0.1274, 0.2179, 0.4603], ["H", "2i", 0.0931, 0.8539, 0.1535], ["H", "2i", 0.102, 0.2993, 0.6418], ["H", "2i", 0.2038, 0.0105, 0.626], ["H", "2i", 0.2351, 0.9825, 0.9563], ["H", "2i", 0.2821, 0.5113, 0.5701], ["H", "2i", 0.3548, 0.1841, 0.6358], ["H", "2i", 0.3203, 0.685, 0.1644], ["H", "2i", 0.345, 0.4559, 0.8924], ["H", "2i", 0.3058, 0.9131, 0.4277], ["H", "2i", 0.3411, 0.9869, 0.2855], ["H", "2i", 0.3551, 0.5728, 0.7638], ["H", "2i", 0.3624, 0.839, 0.6476], ["H", "2i", 0.3174, 0.6582, 0.4514], ["H", "2i", 0.4413, 0.9062, 0.0874], ["C", "2i", 0.0857, 0.7323, 0.0018], ["C", "2i", 0.2119, 0.7843, 0.0938], ["C", "2i", 0.2924, 0.4744, 0.3764], ["C", "2i", 0.3439, 0.8753, 0.0178], ["C", "2i", 0.3746, 0.5335, 0.4834], ["C", "2i", 0.4949, 0.2124, 0.0695], ["O", "2i", 0.0389, 0.8004, 0.8832], ["O", "2i", 0.0239, 0.6174, 0.0444], ["O", "2i", 0.084, 0.2173, 0.3679], ["O", "2i", 0.0865, 0.5278, 0.3392], ["O", "2i", 0.194, 0.2027, 0.6177], ["O", "2i", 0.2281, 0.9134, 0.5982], ["O", "2i", 0.265, 0.5142, 0.8058], ["O", "2i", 0.3644, 0.8887, 0.3437], ["O", "2i", 0.4242, 0.3584, 0.0434], ["O", "2i", 0.4227, 0.3722, 0.3204], ["O", "2i", 0.4202, 0.144, 0.1657]], "relaxed_in": "r²SCAN+rVV10", "before_relaxation": {"source": "a measured one from the Crystallography Open Database", "space_group": "P-1", "cell": {"a": 6.517, "b": 9.774, "c": 10.466, "alpha": 80.19, "beta": 89.84, "gamma": 71.37}, "sites": [["Er", "2i", 0.1259, 0.3761, 0.1779], ["H", "2i", 0.0083, 0.1811, 0.3756], ["H", "2i", 0.1038, 0.2398, 0.4298], ["H", "2i", 0.1143, 0.8455, 0.1439], ["H", "2i", 0.1212, 0.2695, 0.646], ["H", "2i", 0.1927, 0.0009, 0.6254], ["H", "2i", 0.2331, 0.956, 0.9533], ["H", "2i", 0.2951, 0.5278, 0.5535], ["H", "2i", 0.3165, 0.1798, 0.6243], ["H", "2i", 0.3161, 0.7037, 0.1493], ["H", "2i", 0.3331, 0.4575, 0.8659], ["H", "2i", 0.3328, 0.9015, 0.4241], ["H", "2i", 0.3366, 0.9746, 0.292], ["H", "2i", 0.3408, 0.543, 0.7696], ["H", "2i", 0.351, 0.8618, 0.6411], ["H", "2i", 0.3563, 0.6408, 0.4488], ["H", "2i", 0.4062, 0.9165, 0.0688], ["C", "2i", 0.0886, 0.7251, 0.0066], ["C", "2i", 0.2138, 0.7847, 0.0912], ["C", "2i", 0.2993, 0.4777, 0.3728], ["C", "2i", 0.3364, 0.8751, 0.0109], ["C", "2i", 0.3807, 0.537, 0.4786], ["C", "2i", 0.4945, 0.211, 0.0691], ["O", "2i", 0.0231, 0.7919, 0.8949], ["O", "2i", 0.0466, 0.6072, 0.0489], ["O", "2i", 0.0827, 0.2222, 0.3609], ["O", "2i", 0.0995, 0.5232, 0.3417], ["O", "2i", 0.1779, 0.2143, 0.6118], ["O", "2i", 0.2257, 0.9147, 0.6083], ["O", "2i", 0.2477, 0.5172, 0.8043], ["O", "2i", 0.3809, 0.894, 0.3472], ["O", "2i", 0.4099, 0.3489, 0.0326], ["O", "2i", 0.4257, 0.3853, 0.3131], ["O", "2i", 0.4332, 0.149, 0.1686]]}}, "values": {"formation_energy_eV_per_atom": -1.111, "energy_above_hull_meV_per_atom": 56, "band_gap_eV": 5.66, "gap_is_direct": false, "least_direct_gap_eV": 5.74, "density_g_per_cm3": 2.49, "volume_Å3_per_atom": 8.45, "magnetic_order_without_4f_moments": "none", "covalent_groups_of_non_metals_per_formula_unit": {"H2O": 10, "C4H4O4": 3}, "dimensions_of_bonding": 2, "is_polar": false, "nearest_neighbours_Å": {"H–O": 0.97, "H–C": 1.09, "C–O": 1.25, "Er–O": 2.26}, "neighbours": {"Er": "9 O at 2.26 to 2.46 Å", "H1, H2, H4, H8 and H10": "1 O at 0.98 to 0.99 Å, facing 1 O at 1.63 to 1.72 Å (O–H···O 166 to 174°)", "H3, H6, H7, H9, H15 and H16": "1 C at 1.09 to 1.10 Å", "H5, H11, H12, H13 and H14": "1 O at 0.97 to 0.98 Å, facing 1 O at 1.79 to 1.97 Å (O–H···O 147 to 167°)", "C1, C3 and C6": "2 O at 1.25 to 1.28 Å (118 to 119° apart) and 1 C at 1.50 Å", "C2, C4 and C5": "2 H at 1.09 to 1.10 Å (105 to 106° apart) and 2 C at 1.50 to 1.52 Å (C–C–C 111 to 115°)", "O1, O4, O9, O10 and O11": "1 C at 1.25 to 1.28 Å and 1 Er at 2.37 to 2.43 Å", "O2": "1 C at 1.28 Å and 2 Er at 2.34 and 2.46 Å", "O3 and O7": "2 H at 0.98 to 0.99 Å (106 to 107° apart) and 1 Er at 2.26 to 2.32 Å", "O5, O6 and O8": "2 H at 0.97 to 0.99 Å (105 to 110° apart)"}, "shortest_distances_of_other_pairs_Å": {"Er–C": 2.75, "Er–Er": 3.98}, "lowest_mixture_of_other_formulas": [{"formula": "H2O", "space_group": "R-3", "share_of_atoms": 0.64, "formation_energy_eV_per_atom": -1.067, "structure_is_from": "the Materials Project"}, {"formula": "Er(CO3)(OH)", "space_group": "P2_12_12_1", "share_of_atoms": 0.154, "formation_energy_eV_per_atom": -2.414, "structure_is_by_analogy": true}, {"formula": "C", "share_of_atoms": 0.154}, {"formula": "Er(OH)3", "space_group": "P6_3/m", "share_of_atoms": 0.051, "formation_energy_eV_per_atom": -2.181, "structure_is_from": "the Materials Project"}], "energy_above_that_mixture_meV_per_atom": 56}, "measured": ["Measured at an unlisted temperature: a = 6.517 Å, b = 9.774 Å, c = 10.466 Å, α = 80.19°, β = 89.84° and γ = 71.37° (Sun et al., Zeitschrift für Kristallographie - New Crystal Structures 219, 99, 2004; COD 8100042). The relaxed volume is 7.6% smaller. In the measured cell, the relaxed fractional coordinates put every atom but H within 0.20 Å of its measured place, and every H within 0.36 Å. A measured place of H is often rough, above all where it was found with X-rays, which hardly see H and put it too near the atom that it is bonded to."], "notes_on_the_results": {"notes": ["DFT reaches this structure both by itself and after a learned potential has taken the relaxation's first steps. No distortion of lower symmetry was looked for, except any that an order of spins or orbitals brings, so the crystal may be unstable against one.", "Its volume ends 8% smaller than in the measured structure from which it began. The calculation leaves out thermal and zero-point expansion.", "Through its 9 O, Er shares an edge with 1 Er. That count leaves out C.", "The strongest bonds, judged by their lengths, form layers and separate H₂O groups, and the shortest contact between those is H–O at 1.64 Å. Between atoms other than H it is O–O at 2.63 Å.", "The formation energy is relative to hcp Er (taken without spin, though weak 5d moments would lower that metal by about 20 meV per atom in r²SCAN with 4f frozen), H₂ molecules, graphite and O₂ molecules.", "No moments survive from a start with parallel spins.", "The band gap is indirect, from the zone-boundary point k = (0.5, 0.5, 0) to the zone-boundary point k = (0, 0.5, 0.5). The least direct gap lies at the zone-boundary point k = (0, 0.5, 0.5). Here k is in the reciprocal axes of the conventional cell."]}, "run_times": {"relaxation_and_ground_state": ["The learned potential PET-OMat, first guess at the structure, which DFT may not use (68 atoms): 53 s on 4 vCPUs (AMD EPYC).", "Our DFT code, r²SCAN+rVV10 single point, 2 runs (68 atoms, 16 k-points, spin-polarised): 18 to 21 s each on 16 vCPUs (AMD EPYC).", "Our DFT code, r²SCAN+rVV10 relaxation, 4 runs (68 atoms): from 14 s (16 k-points, 2 steps) to 51 s (16 k-points, 14 steps) on 16 vCPUs (AMD EPYC), summing to 2.1 min.", "Our DFT code, r²SCAN+rVV10 single point with band energies, 2 runs (68 atoms, 16 k-points): 13 s (bands at 29 k-points) and 31 s (bands at 86 k-points) on 16 vCPUs (AMD EPYC).", "Together these used 60 vCPU-minutes."]}}